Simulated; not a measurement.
{"formula": "Sn2AsP", "space_group": "R-3m", "property": "Bader charges", "method": {"name": "r²SCAN, with Bader's analysis of the density", "program": "our DFT code", "known_error": "In our tests on over 100 crystals, our DFT code's and VASP's mean charges of an element differed by 0.01 e in the median, and by about 0.3 e at most, in perchlorates, where our DFT code's match a calculation with all the electrons."}, "notes": ["A Bader charge is not an oxidation state: in a salt it's usually smaller, and in an alloy it also counts how the atoms share the space.", "Our own script averages the atoms' charges, and gives any maximum of the density on a bond between two like atoms of a non-metal or metalloid to those atoms.", "Electrons between the atoms, as in an electride, count as an atom's unless the density has a maximum there.", "The values leave out spin–orbit coupling."], "structure": {"cell": {"a": 3.994, "c": 19.597}, "sites": [["Sn", "6c", 0, 0, 0.2473], ["As", "3a", 0, 0, 0], ["P", "3b", 0, 0, 0.5]], "relaxed_in": "r²SCAN", "starting_structure": "a calculated one from the Alexandria database"}, "values": {"mean_charges_e": {"Sn": 0.83, "As": -0.76, "P": -0.91}, "mean_basin_volumes_Å3": {"Sn": 20.7, "As": 25.2, "P": 23.6}}, "ground_state": {"method": "r²SCAN", "program": "our DFT code", "energy_above_hull_meV_per_atom": 47, "magnetic_order": "none"}, "run_times": {"this_property": ["Our DFT code, r²SCAN single point with Bader charges (4 atoms, 2,704 k-points): 39 s on 4 vCPUs (Intel Xeon)."]}}